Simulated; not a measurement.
{"formula": "Li3Ca2TaSe6", "space_group": "C2/m", "property": "band gap", "method": {"name": "HSE06, without phonons or spin–orbit coupling, but for the values that name the coupling", "program": "dft", "known_error": "In our tests on 150 semiconductors to which it gave 1 to 4 eV, HSE06 missed the measured gap by 0.3 eV on average, and was up to about 1 eV too narrow in ionic ones."}, "notes": ["The change that spin–orbit coupling makes to the gap is from HSE06 made self-consistent with it.", "In our tests on 16 gaps under 4 eV, HSE06 with the coupling was 0.2 eV narrower than measured on average, and it can be 1 eV narrower in an ionic crystal.", "Coordinates of k are in the reciprocal axes of the conventional cell."], "values": {"band_gap_eV": 1.6, "gap_type": "indirect", "valence_top_at": "Γ", "conduction_bottom_at": "zone-boundary point k = (0.5, 0.5, −0.5)", "least_direct_gap_eV": 1.88, "least_direct_gap_at": "Γ", "band_gap_with_spin_orbit_eV": 1.42, "least_direct_gap_with_spin_orbit_eV": 1.66}, "structure": {"cell": {"a": 6.947, "b": 12.173, "c": 6.746, "beta": 109.41}, "sites": [["Li", "2a", 0, 0, 0], ["Li", "4g", 0, 0.3545, 0], ["Ca", "4h", 0, 0.1695, 0.5], ["Ta", "2d", 0, 0.5, 0.5], ["Se", "4i", 0.2718, 0, 0.7376], ["Se", "8j", 0.2293, 0.3508, 0.7477]], "relaxed_in": "r²SCAN", "starting_structure": "a calculated one from the Alexandria database"}, "ground_state": {"method": "r²SCAN", "program": "dft", "energy_above_hull_meV_per_atom": 38, "band_gap_eV": 1.17, "band_gap_with_spin_orbit_eV": 1.0, "magnetic_order": "none"}, "run_times": {"this_property": ["HSE06 single point (12 atoms, 4×4×4 k-mesh): 32 s on 16 vCPUs (Intel Xeon).", "HSE06 single point with band energies (12 atoms, 20 k-points, bands at 1 k-point): 11 s on 16 vCPUs (Intel Xeon).", "HSE06+SOC single point with band energies (12 atoms, 20 k-points, bands at 1 k-point): 1.7 min on 16 vCPUs (Intel Xeon).", "Together these used 39 vCPU-minutes."]}}